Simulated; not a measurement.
{"material": "amorphous Sn₇₀Si₁₆Zn₁₄ oxide", "nominal_atomic_percent": {"O": 65.03, "Si": 5.59, "Sn": 24.48, "Zn": 4.9}, "how_its_cells_were_made": "The learned potential PET-MAD-S 1.6 cooled 6 melts of about 101 atoms (starting temperature 3200 to 3700 K) at 69 to 81 K/ps, with its pressure corrected to DFT's, to 45% of their starting temperature, and then to 300 K in a few ps. VASP, in r²SCAN+rVV10 without spin, then relaxed each glass's atoms and volume at 0 K. Springs kept the hot anions from pairing. So fast a quench leaves more disorder than a real glass has, and the composition may really crystallise or unmix.", "cell": "Number 2 of 6. One cell's values scatter about the glass's.", "atoms_in_the_cell": {"O": 65, "Si": 5, "Sn": 25, "Zn": 5}, "structure": {"method": "A learned potential's quench, last relaxed in r²SCAN+rVV10 by our DFT code.", "cubic_cell_side_angstrom": 10.802, "positions_angstrom": {"O": [[4.19, 3.98, 3.99], [5.04, 9.54, 2.08], [1.71, 10.73, 6.42], [1.2, 4.14, 3.31], [6.65, 0.66, 1.93], [4.94, 5.52, 9.87], [9.72, 9.11, 5.27], [1.44, 1.18, 2.45], [8.64, 1.62, 6.76], [6.7, 4.96, 4.21], [3.94, 8.67, 5.83], [4.43, 6.86, 3.3], [7.36, 10.68, 10.46], [8.55, 8.2, 9.79], [0.54, 8.23, 10.68], [9.49, 4.17, 2.43], [8.19, 2.98, 10.52], [7.11, 4.51, 8.17], [8.93, 10.07, 8.11], [10.46, 0.28, 10.3], [8.73, 4.39, 6.25], [10.42, 1.88, 4.66], [7.49, 9.06, 1.7], [10.07, 6.37, 4.5], [6.92, 2.25, 3.94], [6.03, 3.72, 1.32], [3.23, 7.05, 0.04], [6.38, 6.47, 1.63], [5.89, 8.78, 10.59], [1.56, 7.02, 2.75], [5.21, 2.67, 9.73], [0.03, 6.17, 7.82], [8.17, 5.59, 10.28], [8.51, 7.05, 6.99], [2.83, 1.82, 10.4], [5.52, 2.71, 6.26], [2.66, 2.17, 5.29], [3.46, 1.47, 7.63], [0.68, 4.37, 6.08], [3.63, 4.55, 1.19], [4.89, 0.42, 0.29], [9.12, 7.04, 2.24], [0.45, 8.73, 7.81], [0.96, 2.3, 7.46], [1.44, 7.92, 5.65], [3.38, 9.53, 8.85], [3.01, 5.96, 5.37], [4.06, 1.82, 2.55], [2.27, 4.7, 9.77], [10.39, 9.58, 2.37], [7.0, 9.56, 6.39], [0.12, 5.61, 0.66], [9.02, 1.5, 2.18], [5.71, 0.01, 8.08], [0.19, 2.67, 0.74], [2.41, 10.14, 0.9], [7.34, 7.8, 4.26], [6.03, 7.89, 8.2], [5.42, 5.86, 6.49], [10.18, 4.0, 8.92], [3.14, 4.41, 7.19], [2.35, 9.33, 3.36], [8.1, 10.71, 4.06], [3.3, 7.0, 7.86], [4.56, 0.22, 4.53]], "Si": [[3.43, 5.44, 10.61], [2.18, 1.43, 6.7], [6.2, 10.18, 0.9], [3.83, 5.85, 6.82], [7.67, 1.15, 3.04]], "Sn": [[1.25, 0.98, 0.47], [1.27, 4.49, 8.11], [10.27, 9.26, 9.44], [8.91, 5.47, 8.16], [8.85, 8.9, 3.35], [6.54, 4.15, 10.08], [10.4, 7.44, 6.23], [7.09, 9.51, 8.79], [4.46, 7.83, 9.46], [9.73, 4.14, 0.22], [2.91, 7.68, 4.29], [4.28, 0.73, 9.2], [3.53, 10.71, 2.65], [5.28, 5.13, 2.66], [4.41, 2.56, 0.77], [0.01, 5.74, 2.66], [2.36, 8.98, 7.14], [10.08, 2.86, 6.29], [6.68, 4.24, 6.14], [4.96, 2.14, 4.45], [10.73, 2.49, 2.83], [8.66, 10.59, 6.11], [1.19, 8.69, 1.66], [2.35, 4.09, 4.93], [7.87, 7.33, 0.64]], "Zn": [[8.68, 1.14, 0.19], [5.91, 8.07, 2.93], [8.24, 5.99, 3.94], [6.7, 7.6, 6.26], [5.18, 10.21, 6.19]]}}, "density": {"method": "The volume that VASP's r²SCAN+rVV10 gave after the learned potential's quench.", "known_error": "It was 4% from the measured density (root mean square) in 45 oxide glasses and dense films.", "g_per_cm3": 5.9}, "thermal_conductivity": {"method": "Calculated by the harmonic theory of Allen and Feldman, in r²SCAN+rVV10 without spin, by our plane-wave PAW DFT code. That relaxed the cell's atoms again at its volume, to 0.003 eV/Å, and found its force constants by perturbation theory, at 500 eV and Γ. They were interpolated to 4×4×4 wavevectors, with the long-ranged forces of the Born charges. A mode's diffusivity sums its couplings to the others by the heat flux, and we gave that sum's delta function a Gaussian's standard deviation of 1.2 meV, which is four spacings of the lower half of the modes. The modes have Bose–Einstein statistics, and the structure is frozen at every temperature. Anharmonicity, the long free paths of sound waves, any electrons' heat and a film's interfaces are left out.", "known_error": "It usually reads low, and it failed its check on films. For about 55 bulk oxide glasses at room temperature, it gave a median 0.8 of the measured value, and 0.65 to 1.1 for eight in ten. About a quarter of those were measured as diffusivities, which we multiplied by our own heat capacities. For 19 oxide and nitride films the median was 0.8 too, but that range was 0.5 to 1.6, and it predicted the changes between one laboratory's films no better than assuming none. In–Zn and In–Ga–Zn oxides read 0.45 to 0.75, and no oxide of Hf or Zr could be checked. Other temperatures are nearly unchecked, and the cold values can be much lower still, as Si₃N₄'s was at 100 K.", "at_300_k_w_per_m_k": 0.724, "along_x_y_and_z_at_300_k_w_per_m_k": [0.737, 0.699, 0.738], "by_temperature_w_per_m_k": {"100 K": 0.399, "150 K": 0.529, "200 K": 0.618, "250 K": 0.681, "300 K": 0.724, "400 K": 0.779, "500 K": 0.809, "600 K": 0.827}}, "dielectric_response": {"method": "Perturbation theory in r²SCAN+rVV10 by our DFT code, on a shifted 2×2×2 mesh, with the ions' part from the harmonic modes at Γ. One soft mode can dominate that part in a cell.", "known_error": "These weren't themselves checked against measurements. In 356 oxide cells both constants were a median 2% above those of a method in VASP, whose static constant erred by about 25% against measured oxides. That one was 1.6 to 1.8 times too high for five of nine films with much La or Zr, and only 0.4 to 0.6 of the four highest measured constants, those of Nb₂O₅, SrTa₂O₆, LaLuO₃ and a bismuth borate.", "electronic_dielectric_constant": 3.91, "static_dielectric_constant": 12.1, "mean_born_charges_e": {"O": -1.99, "Si": 3.49, "Sn": 4.03, "Zn": 2.21}}, "run_times": ["r²SCAN+rVV10 relaxation, perturbation theory with a field and Allen–Feldman sums in our DFT code (100 atoms): 544 s on 16 vCPUs (AMD EPYC)."]}